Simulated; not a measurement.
{"property": "core-level binding energies and their shifts (XPS)", "surface": "α-cristobalite SiO₂(101) with 4.9 single silanols per nm²", "species": "triazole (1,2,4-triazole), adsorbed whole. No atom of it is within bonding distance of the surface. It donates 1 hydrogen bond and accepts 2 hydrogen bonds.", "structure_from": "r²SCAN+rVV10 in our DFT code relaxed it, after a search with a learned potential. It's the lowest structure found in which the adsorbate stays whole, and its reactions, which may lead lower, weren't searched for. In that functional it lies at -1.16 eV from the clean slab and the free adsorbate.", "series": ["Core levels after adsorption of aromatic rings on α-cristobalite SiO₂(101) with 4.9 single silanols per nm², changing the ring", "Core levels after adsorption of triazole on hydroxylated crystalline oxides, changing the oxide", "Core levels after adsorption of triazole on the metals, nitrides and oxides that meet in selective deposition, changing the surface"], "slab": "The slab was cut from the bulk crystal, with two sheets of tetrahedra. Its lowest layers are held at the bulk's places, and their cut bonds are capped with H. Its top was annealed with the learned potential PET-MAD-S 1.6, and r²SCAN+rVV10 then chose among several forms. Here its cell has 64 O, 32 Si, 19 H, 2 C and 3 N in all, on 1.63 nm², which makes 0.61 of the added species per nm².", "definition": "A binding energy is the energy that takes one electron out of that atom's core shell, with the other electrons relaxed and the nuclei held, as in the main line of an X-ray photoelectron spectrum (XPS). It counts from the clean face's vacuum level, with the substrate's own lines held where they are on the clean face, as spectra are aligned in practice. A measured spectrum counts from the sample's Fermi level, and so lies several eV lower, so it's the distances between the lines here, the substrate's included, that compare with one. A shift is this line less the other, so that a positive one is a higher binding energy. Its initial-state part is the change in the depth of the shell's Kohn–Sham level without a hole, and its final-state part is the rest, which is negative where the hole is better screened. Satellites, multiplets and vibrations are left out.", "method": "Plane-wave PAW DFT in VASP 6.6.1, in r²SCAN, HSE06 and PBEsol, all on that one structure, with a cutoff of 450 eV, real-space projectors, Gaussian smearing of 0.05 eV, the Γ point, and the Coulomb kernel cut off across the vacuum. The PAW files are O, Si_GW, H, C and N_GW. Each energy is the difference of two self-consistent total energies, with and without the hole (ΔSCF). The hole is spherical and has no spin, and the rest of the core is frozen. The runs have no spin. The electron leaves the slab. Our own classical correction turns the thin slab, with a hole in every cell, into a thick solid with one hole. It treats the hole as a charge in a layered dielectric (after Komsa and Pasquarello, Phys. Rev. Lett. 110, 095505, 2013), whose permittivity is the slab's own answer to a field in r²SCAN. With a hole the bands' fillings are held, with few or no empty bands, so VASP's warnings of too few bands and of their order are expected. The energy is minimised until a step gains under 3 meV, or for at most 16 steps (twice, if those still gain over 30), in PBEsol from the ground state's orbitals, and then in each other functional from the last one's. That aims at the state which grows out of the ground state, though where the hole pulls an empty level down, electrons can drift into it. Charges are Bader's, from critic2, and count the hole's own. They're only a rough guide to a shift, since a hole makes its atom's basin swell, and the border between two atoms of one element moves easily. So a species' gain of Bader electrons overstates what the hole draws from the slab, most of all where its atom is bonded to the surface. A bond here is a distance within about 0.4 Å of the sum of two covalent radii.", "scale": "The calculation gives only differences, so each functional is made to match one measured line of each element, which no shift depends on: N 1s at 405.52 eV in NH3 gas (as given by Jana and Herbert, 2023); C 1s at 290.84 eV in CH4 gas (as given by Wang and Chong, 2025); O 1s at 539.9 eV in H2O gas (as given by Ozaki et al., 2016); Si 2p3/2 at 107.1 eV in SiH4 gas (our estimate from the 107.3 eV that Ozaki et al., 2016 give for Si 2p, which we take for the doublet's centre).", "known_errors": "Our lab check was on OH, water and small molecules on oxides, half of them on TiO₂. r²SCAN missed 14 measured shifts between two lines of one element in one sample by 0.30 eV on average, or 11% of their mean size (HSE06 by 0.31 eV and PBEsol by 0.29 eV), and by 1.1 at most, and had the right sign in 14 of the 14 of 0.2 eV or more. It missed 4 distances between lines of unlike elements by 0.34 eV on average, or 0.16% (HSE06 by 0.26 eV and PBEsol by 0.53 eV), and by 0.5 at most. That met our own marks. It had no case like this one, with such a species on this sort of substrate, so these values' errors may be larger. On the molecules by which we chose the PAW files, r²SCAN's shifts differed on average from those of all-electron PySCF, whose whole core relaxes, by 0.04 eV for N (1%; 8 molecules; 0.02 eV in the final-state part alone), 0.05 eV for C (1%; 10 molecules; 0.03 eV in the final-state part alone), 0.03 eV for O (2%; 8 molecules; 0.05 eV in the final-state part alone) and 0.18 eV for Si (7%; 6 molecules; 0.11 eV in the final-state part alone). In tests on a few insulators and semiconductors, a line moved by 0.03 eV on average and 0.16 at most with the holes twice as far apart, at the same coverage (21 holes, in PBEsol); by 0.03 eV on average and 0.10 at most with a thicker slab (9 holes, in PBEsol); by 0.01 eV on average and 0.08 at most with a finer k-mesh (15 holes, in PBEsol); by 0.03 eV on average and 0.13 at most with a cutoff of 600 eV and exact projectors (9 holes, in r²SCAN). Between our thin slabs of one compound, the distance of the substrate's own lines from each other varies by up to about 0.4 eV (0.7 in SrTiO₃). No shift of a surface species from a free molecule was checked against measurements, and such a one also has the error of the face's vacuum level. The lines are for this coverage, and include the field of the species in the other cells. In three PBEsol tests outside metals, a quarter of the coverage moved a line by 0.14 to 0.37 eV, or 14 to 27% of the species' change to the vacuum level. A line also depends on its structure: bonds 0.02 Å shorter moved one molecule's Hf 4f by 0.22 eV.", "substrate": {"about": "Its own lines are of a hole on one atom near the clean slab's middle, which is only 4 Å under its outermost atoms, moved by their initial-state shifts to the mean of that element's atoms there.", "binding_energy_eV": {"Si 2p3/2": {"r²SCAN": 108.64, "HSE06": 108.69, "PBEsol": 108.4}, "O 1s": {"r²SCAN": 537.97, "HSE06": 537.95, "PBEsol": 537.94}}, "electronic_permittivity_in_the_slab's_middle_in_r²SCAN": 2.2, "change_of_the_vacuum_level_from_the_clean_face's_in_r²SCAN_eV": -0.31}, "lines": [{"line": "N 1s", "atom": "N1", "which_is": "N in triazole (which has no bond to the surface), bonded to H, C and N", "atoms_like_it_with_itself": 1, "bond_lengths_ang": {"H": [1.02], "C": [1.33], "N": [1.35]}, "hydrogen_bonds": ["donated to O, 1.95 Å from the H"], "height_over_the_clean_face's_outermost_heavy_atom_ang": 1.4, "binding_energy_eV": {"r²SCAN": 407.58, "HSE06": 407.62, "PBEsol": 407.59}, "shifts": [{"from": "free triazole's N bonded to H, C and N", "eV": {"r²SCAN": -0.06, "HSE06": -0.06, "PBEsol": -0.11}, "initial-state_part_in_r²SCAN_eV": 0.82, "final-state_part_in_r²SCAN_eV": -0.88}], "in_r²SCAN": {"bader_charge_without_and_with_the_hole_e": [-0.92, -0.99], "species'_gain_of_bader_electrons_with_the_hole": 0.11, "correction_for_the_hole's_images_already_included_eV": 2.19}}, {"line": "C 1s", "atom": "C2", "which_is": "C in triazole (which has no bond to the surface), bonded to H and 2 N", "atoms_like_it_with_itself": 1, "bond_lengths_ang": {"H": [1.08], "N": [1.32, 1.36]}, "height_over_the_clean_face's_outermost_heavy_atom_ang": 1.5, "binding_energy_eV": {"r²SCAN": 292.54, "HSE06": 292.63, "PBEsol": 292.52}, "shifts": [{"from": "free triazole's C bonded to H and 2 N (the one at 292.12 eV in r²SCAN, 1.32 and 1.36 Å from its heavy neighbours)", "eV": {"r²SCAN": 0.42, "HSE06": 0.42, "PBEsol": 0.36}, "initial-state_part_in_r²SCAN_eV": 1.26, "final-state_part_in_r²SCAN_eV": -0.84}], "in_r²SCAN": {"bader_charge_without_and_with_the_hole_e": [1.06, -0.2], "species'_gain_of_bader_electrons_with_the_hole": 0.1, "correction_for_the_hole's_images_already_included_eV": 2.2}}, {"line": "C 1s", "atom": "C3", "which_is": "C in triazole (which has no bond to the surface), bonded to H and 2 N", "atoms_like_it_with_itself": 1, "bond_lengths_ang": {"H": [1.08], "N": [1.33, 1.33]}, "height_over_the_clean_face's_outermost_heavy_atom_ang": 1.3, "binding_energy_eV": {"r²SCAN": 292.97, "HSE06": 293.08, "PBEsol": 292.93}, "shifts": [{"from": "free triazole's C bonded to H and 2 N (the one at 292.76 eV in r²SCAN, 1.32 and 1.34 Å from its heavy neighbours)", "eV": {"r²SCAN": 0.21, "HSE06": 0.22, "PBEsol": 0.16}, "initial-state_part_in_r²SCAN_eV": 1.06, "final-state_part_in_r²SCAN_eV": -0.85}], "in_r²SCAN": {"bader_charge_without_and_with_the_hole_e": [1.07, -0.16], "species'_gain_of_bader_electrons_with_the_hole": 0.11, "correction_for_the_hole's_images_already_included_eV": 2.19}}, {"line": "N 1s", "atom": "N4", "which_is": "N in triazole (which has no bond to the surface), bonded to C and N", "atoms_like_it_with_itself": 1, "bond_lengths_ang": {"C": [1.32], "N": [1.35]}, "hydrogen_bonds": ["accepted from O, 1.82 Å from the H"], "height_over_the_clean_face's_outermost_heavy_atom_ang": 1.5, "binding_energy_eV": {"r²SCAN": 406.15, "HSE06": 406.22, "PBEsol": 406.24}, "shifts": [{"from": "free triazole's N bonded to C and N", "eV": {"r²SCAN": 0.36, "HSE06": 0.34, "PBEsol": 0.33}, "initial-state_part_in_r²SCAN_eV": 1.25, "final-state_part_in_r²SCAN_eV": -0.89}], "in_r²SCAN": {"bader_charge_without_and_with_the_hole_e": [-0.73, -0.74], "species'_gain_of_bader_electrons_with_the_hole": 0.12, "correction_for_the_hole's_images_already_included_eV": 2.19}}, {"line": "N 1s", "atom": "N5", "which_is": "N in triazole (which has no bond to the surface), bonded to 2 C", "atoms_like_it_with_itself": 1, "bond_lengths_ang": {"C": [1.33, 1.36]}, "hydrogen_bonds": ["accepted from O, 1.77 Å from the H"], "height_over_the_clean_face's_outermost_heavy_atom_ang": 1.4, "binding_energy_eV": {"r²SCAN": 405.46, "HSE06": 405.49, "PBEsol": 405.53}, "shifts": [{"from": "free triazole's N bonded to 2 C", "eV": {"r²SCAN": 0.45, "HSE06": 0.44, "PBEsol": 0.42}, "initial-state_part_in_r²SCAN_eV": 1.36, "final-state_part_in_r²SCAN_eV": -0.91}], "in_r²SCAN": {"bader_charge_without_and_with_the_hole_e": [-1.28, -1.13], "species'_gain_of_bader_electrons_with_the_hole": 0.11, "correction_for_the_hole's_images_already_included_eV": 2.19}}], "agreement_of_the_functionals": {"shifts_whose_sign_they_agree_on": 4, "shifts_whose_sign_they_disagree_on": 0, "other_shifts_within_0.1_eV_of_zero_in_one_or_more": 1, "their_mean_span": "0.05 eV, or 16% of the shifts' mean size"}, "structure": {"about": "In Å, with z along the outward normal. The atoms with lines are numbered, and the rest of the species and the slab's nearest atoms follow.", "cell_ang": [[12.857, 0.0, 0.0], [-2.052, 12.692, 0.0], [0.0, 0.0, 20.0]], "atoms": ["N1 0.00 0.00 0.00", "C2 -0.48 2.03 0.10", "C3 1.14 0.69 -0.06", "N4 -1.05 0.84 0.10", "N5 0.87 1.99 0.00", "H -1.05 2.94 0.15", "H 2.11 0.24 -0.17", "H -0.12 -1.00 -0.13", "H 1.83 3.12 -0.97", "H -2.66 0.59 -0.71", "O 0.35 -2.50 -1.28", "H -0.01 -3.40 -1.21", "O 2.26 3.59 -1.73", "O -3.42 0.55 -1.34", "O 1.75 -0.87 -2.72", "Si 0.49 -1.88 -2.79", "O -1.96 2.32 -2.71", "O -0.84 -1.04 -3.14", "O 2.90 1.47 -3.23", "Si 2.07 2.86 -3.17", "O 0.54 2.45 -3.50", "Si 2.79 -0.08 -3.68"]}, "run_times": ["the ground state of a slab in VASP, in PBEsol and then r²SCAN and then HSE06, with its answer to a field (120 atoms): 985 s on 16 vCPUs (Intel Xeon).", "a core hole of a slab in VASP, in PBEsol and then r²SCAN and then HSE06, 5 runs (120 atoms): 559 to 850 s each on 16 vCPUs (AMD EPYC, Intel Xeon)."]}